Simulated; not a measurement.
{"formula": "Hf4CoGa3", "space_group": "Pmm2", "property": "orbital make-up of the electronic states", "method": {"name": "r²SCAN, with Löwdin's projections of the states", "program": "our DFT code", "known_error": "In our tests on 61 crystals, our DFT code and VASP agreed within 0.05 eV on a centre and 1 point on a share nine times in ten, but another choice of orbitals often changes a share by 10 to 60% of itself, and typically moves a centre by 0.1 eV, or by 0.3 for an early metal's d and 0.7 for a metal's p."}, "notes": ["Our DFT code projects the states on free atoms' orbitals, made orthogonal by Löwdin's method, and our own script averages over energy, so counts and shares are approximate.", "A shell's centre is the mean energy of the middle 80% of its filled states, over all its element's atoms, and its marks are the means around their 10% and 90% points. Its count includes its share of the bonds, so a formally empty shell has one too.", "Energies are from the Fermi level, and states are counted down to −12 eV, or −17 for Hf 5d, Ga 4s and Ga 4p. A shell may have gaps between its marks, so its centre is a mean and needn't be a level. Weight in a distant band can pull a mark far out, and the centre too.", "Densities of states are of both spins, and are converged to about 5%, except beside narrow peaks and in dips. Those at the Fermi level are averaged over about 0.1 eV, so beside a steep edge they take in its tail.", "The rest of the states lies in shells that aren't named, such as most elements' outer s, or in no orbital, as between the atoms. Most metals' empty p shells aren't projected on, so their neighbours' counts and shares take in part of that weight.", "These states are calculated without spin–orbit coupling, which would split Hf 5d.", "The remaining notes are on the crystal's structure and ground state.", "r²SCAN puts the magnetic metals Cr, Fe and Co too low in energy beside many of their compounds, so one that has been made can seem unstable, most of all where that element is among its competing phases."], "caution": "The crystal's structure or ground state is in some doubt; see the notes after the results.", "structure": {"cell": {"a": 3.707, "b": 3.842, "c": 10.065}, "sites": [["Hf", "1a", 0, 0, 0], ["Hf", "1b", 0, 0.5, 0.3058], ["Hf", "1c", 0.5, 0, 0.5149], ["Hf", "1d", 0.5, 0.5, 0.7955], ["Co", "1a", 0, 0, 0.7434], ["Ga", "1b", 0, 0.5, 0.5808], ["Ga", "1c", 0.5, 0, 0.2358], ["Ga", "1d", 0.5, 0.5, 0.0777]], "relaxed_in": "r²SCAN", "starting_structure": "a calculated one from the Alexandria database"}, "values": {"filled_shells": {"Hf 5d": {"electrons_per_atom": 3.0, "centre_eV": -1.91, "lower_mark_eV": -5.5, "upper_mark_eV": -0.4}, "Co 3d": {"electrons_per_atom": 7.8, "centre_eV": -2.25, "lower_mark_eV": -3.4, "upper_mark_eV": -1.0}, "Ga 4s": {"electrons_per_atom": 1.0, "centre_eV": -6.98, "lower_mark_eV": -9.3, "upper_mark_eV": -3.2}, "Ga 4p": {"electrons_per_atom": 2.5, "centre_eV": -2.74, "lower_mark_eV": -6.6, "upper_mark_eV": -0.7}}, "states_at_the_fermi_level_per_eV_per_atom": 0.53, "mean_states_per_eV_per_atom_in_ranges_from_the_fermi_level": {"−1.5 to 0 eV": 0.84, "−0.3 to 0 eV": 0.6, "0 to 0.3 eV": 0.54, "0 to 1.5 eV": 0.58}, "shares_at_the_fermi_level_percent": {"Hf 5d": 69, "Ga 4p": 15, "Co 3d": 10, "Ga 4s": 1, "the rest": 5}, "states_at_the_fermi_level_per_eV_per_atom_of_its_element": {"Hf 5d": 0.74, "Co 3d": 0.43, "Ga 4s": 0.008, "Ga 4p": 0.21}}, "ground_state": {"method": "r²SCAN", "program": "our DFT code", "energy_above_hull_meV_per_atom": 71, "magnetic_order": "antiferromagnetic"}, "notes_on_the_results": {"notes": ["Within 1.5 eV of the Fermi level the density of states, per eV and atom and averaged over about 0.1 eV, is highest (1.03) at −1.25 eV. Within 1.5 eV of the Fermi level it is lowest (0.38) at +1.45 eV.", "The remaining notes are on the crystal's structure and ground state.", "Only some starts reach its moments, and DFT often gives such a metal moments that the real one lacks, so this one's may not be real."]}, "run_times": {"this_property": ["Our DFT code, r²SCAN single point with density of states (16 atoms, 250 k-points, 1,458-point k-mesh for the density of states, spin-polarised): 4.3 min on 16 vCPUs (AMD EPYC)."]}}